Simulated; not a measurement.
{"formula": "Zr2CuAl", "space_group": "Amm2", "property": "electric field gradients and quadrupole couplings", "method": {"name": "r²SCAN", "program": "dft", "known_error": "In our tests on 74 crystals, 83 quadrupole couplings of various elements lay typically 10% from the measured ones, and within 25% four times in five, though small ones can be far off."}, "notes": ["The gradients are for atoms at rest. Vzz is the tensor's principal value of largest size. A coupling is the size of eQVzz/h, for the isotope's tabulated quadrupole moment Q (Stone, IAEA, INDC(NDS)-0833, 2021). A site's number counts its element's sites in the structure's order."], "caution": "Some of these results are doubtful; see the notes after them.", "values": {"sites": {"Zr1": {"Vzz_1e21_V_per_m2": -7.93, "asymmetry": 0.02, "isotope": "91Zr", "quadrupole_coupling_size_MHz": 33.8, "highest_NQR_line_MHz": 10.1}, "Zr2": {"Vzz_1e21_V_per_m2": -5.15, "asymmetry": 0.32, "isotope": "91Zr", "quadrupole_coupling_size_MHz": 21.9, "highest_NQR_line_MHz": 6.45}, "Cu": {"Vzz_1e21_V_per_m2": 5.85, "asymmetry": 0.16, "Vzz_axis": "along b", "isotope": "63Cu", "quadrupole_coupling_size_MHz": 31.1, "highest_NQR_line_MHz": 15.6}, "Al": {"Vzz_1e21_V_per_m2": 2.83, "asymmetry": 0.06, "isotope": "27Al", "quadrupole_coupling_size_MHz": 10.0, "highest_NQR_line_MHz": 3.0}}}, "structure": {"cell": {"a": 4.134, "b": 3.378, "c": 10.707}, "sites": [["Zr", "2a", 0, 0, 0], ["Zr", "2b", 0.5, 0, 0.3207], ["Cu", "2a", 0, 0, 0.7298], ["Al", "2b", 0.5, 0, 0.5947]], "relaxed_in": "r²SCAN", "starting_structure": "a calculated one from the Alexandria database"}, "ground_state": {"method": "r²SCAN", "program": "dft", "energy_above_hull_meV_per_atom": 83, "magnetic_order": "none"}, "notes_on_the_results": {"notes": ["By Löwdin's projections, Cu's d orbitals hold 9.64 electrons, and dxy + dx²−y² − (dxz + dyz)/2 − dz² is −0.03, with z along the axis of Vzz. These counts move charge from anions to cations, so they compare only between sites with like neighbours, and to about 0.03 electron. A positive imbalance makes Vzz more positive, but uneven p orbitals, which aren't counted, often outweigh it.", "At Zr1, Zr2 and Al, a coarser mesh of k-points may change the gradient by up to a quarter, or by 0.04 × 10²¹ V/m² where it is small.", "The remaining notes are on the crystal's structure and ground state.", "Another structure of this formula, one from Alexandria in space group P4/mmm, lies 19 meV per atom below the crystal."]}, "run_times": {"this_property": ["r²SCAN single point with electric field gradients, 2 runs (4 atoms): 12 s (5,400 k-points) and 22 s (13,068 k-points) on 16 vCPUs (AMD EPYC).", "r²SCAN single point (4 atoms, 3,000 k-points): 65 s on 4 vCPUs (Intel Xeon).", "Together these used 13 vCPU-minutes."]}}